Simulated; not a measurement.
{"material": "amorphous Hf₀.₆Ta₀.₄O₂.₂ on Ga₂AsP", "family": "amorphous insulators on silicon, germanium and other cubic channels", "design": {"channel": "Ga2AsP", "host": "Hf", "guest": "Ta", "share": 0.4, "nitrogen": 0}, "what": "one cell of amorphous Hf₀.₆Ta₀.₄O₂.₂", "formula": "Hf18Ta12O66", "method": "Quenched from the melt with the learned potential PET-MAD, which also gave the vibrations, and relaxed with its cell in r²SCAN (our DFT code). The gap with vibrations is from one snapshot, so its difference from the gap at rest is noisy. A gap is at Γ. It passes over one filled level for every 20 anions, and up to as many empty ones that are spread over fewer than ten atoms. The optical permittivity is from r²SCAN in VASP.", "check_against_measurements": {"summary": "This method failed its check, against internal photoemission from one group on 12 channels and photoemission from seven groups on silicon. Between channels, a change in the insulator's conduction edge over the channel's valence edge was 0.68 eV off (root mean square), where 0.5 was allowed and predicting no change gives 0.70. A change of insulator was 0.69 eV off for electrons, against 0.64, and 0.87 for holes, against 0.92. Without silica, both were about twice as far off as predicting no change. Against internal photoemission, the conduction edges of insulators other than silica lay 0.5 eV too low on silicon, on average, and 0.5 eV too high on germanium. Barriers for holes were 0.7 eV too high on average, and Al₂O₃'s and HfO₂'s on silicon 0.9 to 2.3 eV too high. Nine of the alloy channels weren't compared, SiGe among them. The channel's gap, which the barrier for electrons subtracts, is unchecked, as are the density, the permittivity and the bonds.", "properties": {}}, "caveats": ["By our own rule, a cell is partly crystallised if its cations' strongest Bragg peak is over half a perfect crystal's. Glassy ones have 0.15 to 0.4 of it, and some lie between.", "The hybrid's gaps of these glasses can miss those of real films by about 2 eV either way. Silica's is 9.9 eV against a measured 8.9 (Afanas'ev and Stesmans, 2000)."], "quench_ps": 14.4, "partly_crystallised": false, "density_g_cm3": 8.283, "optical_permittivity_zz": 4.129, "gap_ev": {"r2scan": 3.963, "hse06": 5.04, "dielectric_dependent_pbe0": 5.735, "dielectric_dependent_pbe0_with_vibrations": 5.715}, "cations": {"Hf": {"anions_around": 6.611, "median_bond_angstrom": 2.119}, "Ta": {"anions_around": 6.167, "median_bond_angstrom": 1.997}}, "largest_force_left_ev_angstrom": 0.049, "structure_from_learned_potential": {"lattice_angstrom": [[10.89, 0.0, 0.0], [0.0, 10.89, 0.0], [0.0, 0.0, 10.89]], "sites_fractional": [["O", 0.182, 0.5544, 0.0794], ["Hf", 0.2595, 0.2985, 0.346], ["O", 0.2609, 0.1533, 0.7313], ["O", 0.5052, 0.1507, 0.7647], ["Hf", 0.6154, 0.0505, 0.0753], ["O", 0.0399, 0.7402, 0.1745], ["O", 0.0865, 0.798, 0.6833], ["Ta", 0.352, 0.6266, 0.3598], ["O", 0.8584, 0.6948, 0.9659], ["O", 0.1111, 0.7282, 0.949], ["O", 0.0361, 0.4299, 0.6477], ["O", 0.7876, 0.3684, 0.7286], ["O", 0.0784, 0.324, 0.3063], ["O", 0.2688, 0.2722, 0.1462], ["Hf", 0.9222, 0.6724, 0.3326], ["Hf", 0.398, 0.2339, 0.6176], ["O", 0.5695, 0.3253, 0.6316], ["O", 0.3418, 0.3922, 0.6854], ["Ta", 0.7322, 0.8105, 0.959], ["O", 0.595, 0.7141, 0.0207], ["O", 0.1943, 0.9598, 0.1615], ["O", 0.8971, 0.991, 0.4249], ["Ta", 0.8672, 0.4255, 0.5742], ["Hf", 0.999, 0.6021, 0.0398], ["Hf", 0.0694, 0.6164, 0.5936], ["O", 0.4349, 0.1224, 0.9997], ["O", 0.5958, 0.9491, 0.9112], ["O", 0.7231, 0.8054, 0.7839], ["O", 0.3274, 0.7821, 0.4154], ["O", 0.6982, 0.5092, 0.043], ["O", 0.0405, 0.7531, 0.4485], ["O", 0.7115, 0.5238, 0.5339], ["Ta", 0.3917, 0.8949, 0.5379], ["Hf", 0.6241, 0.9653, 0.7226], ["O", 0.7576, 0.3105, 0.4755], ["Ta", 0.6352, 0.6117, 0.18], ["O", 0.4531, 0.2835, 0.4222], ["O", 0.3003, 0.7153, 0.1933], ["Ta", 0.6508, 0.2726, 0.7796], ["O", 0.2897, 0.877, 0.9425], ["O", 0.5733, 0.5987, 0.7231], ["O", 0.2453, 0.3653, 0.9354], ["O", 0.3408, 0.7533, 0.6463], ["O", 0.2251, 0.9567, 0.5314], ["Ta", 0.9593, 0.3454, 0.1827], ["O", 0.8854, 0.6135, 0.6598], ["O", 0.4302, 0.9399, 0.7186], ["O", 0.4677, 0.4899, 0.0748], ["Ta", 0.1936, 0.7996, 0.0978], ["Hf", 0.7164, 0.687, 0.6242], ["Ta", 0.1102, 0.2526, 0.9623], ["O", 0.0247, 0.2356, 0.8227], ["O", 0.2265, 0.2539, 0.5176], ["O", 0.4534, 0.9922, 0.1752], ["O", 0.5099, 0.6678, 0.2807], ["Hf", 0.3572, 0.0504, 0.8483], ["Ta", 0.5157, 0.0896, 0.345], ["O", 0.6813, 0.199, 0.9734], ["Hf", 0.369, 0.563, 0.6514], ["O", 0.7361, 0.1263, 0.7203], ["Hf", 0.0513, 0.9192, 0.5442], ["Hf", 0.2328, 0.7528, 0.8027], ["O", 0.4333, 0.0722, 0.5197], ["O", 0.5549, 0.2079, 0.199], ["Ta", 0.3138, 0.087, 0.1314], ["Hf", 0.0952, 0.2435, 0.6495], ["O", 0.2357, 0.5699, 0.4933], ["Hf", 0.7063, 0.908, 0.4234], ["Hf", 0.5993, 0.4022, 0.448], ["Hf", 0.8304, 0.1229, 0.543], ["O", 0.7835, 0.7398, 0.4486], ["O", 0.1902, 0.5888, 0.7309], ["O", 0.7977, 0.2992, 0.184], ["O", 0.0043, 0.4099, 0.0163], ["Hf", 0.64, 0.3377, 0.0917], ["O", 0.9368, 0.527, 0.203], ["O", 0.4652, 0.5464, 0.4803], ["Ta", 0.3022, 0.4407, 0.083], ["O", 0.2097, 0.1069, 0.9718], ["O", 0.5102, 0.9154, 0.3902], ["O", 0.7666, 0.7078, 0.2201], ["O", 0.3103, 0.4655, 0.2712], ["Hf", 0.542, 0.5666, 0.9004], ["O", 0.9501, 0.5293, 0.4461], ["O", 0.7766, 0.941, 0.0537], ["O", 0.7712, 0.9429, 0.6005], ["O", 0.5683, 0.382, 0.8939], ["O", 0.0173, 0.1995, 0.0996], ["O", 0.006, 0.0746, 0.6324], ["O", 0.5827, 0.8298, 0.579], ["O", 0.3757, 0.6213, 0.86], ["O", 0.6649, 0.0068, 0.2562], ["O", 0.632, 0.4564, 0.2684], ["O", 0.9538, 0.2659, 0.5319], ["O", 0.6568, 0.0989, 0.46], ["O", 0.3252, 0.1254, 0.3064]]}, "structure_after_r2scan": {"lattice_angstrom": [[10.755, 0.189, 0.056], [0.189, 11.026, 0.417], [0.056, 0.417, 10.907]], "sites_fractional": [["O", 0.1973, 0.5891, 0.061], ["Hf", 0.2572, 0.2957, 0.3389], ["O", 0.267, 0.1429, 0.7307], ["O", 0.5112, 0.1444, 0.763], ["Hf", 0.6141, 0.0439, 0.0788], ["O", 0.027, 0.744, 0.1715], ["O", 0.0806, 0.7949, 0.6791], ["Ta", 0.3429, 0.6308, 0.3632], ["O", 0.8509, 0.6906, 0.9637], ["O", 0.0901, 0.7576, 0.9467], ["O", 0.037, 0.4288, 0.6489], ["O", 0.7867, 0.3632, 0.7307], ["O", 0.0724, 0.3094, 0.3117], ["O", 0.2651, 0.2787, 0.1422], ["Hf", 0.9197, 0.675, 0.3282], ["Hf", 0.4014, 0.2364, 0.6174], ["O", 0.57, 0.325, 0.6318], ["O", 0.3355, 0.388, 0.6875], ["Ta", 0.718, 0.804, 0.9599], ["O", 0.5836, 0.7041, 0.0158], ["O", 0.1927, 0.9611, 0.1552], ["O", 0.8993, 0.0082, 0.4227], ["Ta", 0.8689, 0.4253, 0.5758], ["Hf", 0.0011, 0.6111, 0.0415], ["Hf", 0.0611, 0.6193, 0.5982], ["O", 0.4404, 0.1245, 0.9965], ["O", 0.5967, 0.9529, 0.9084], ["O", 0.7053, 0.7942, 0.7843], ["O", 0.3724, 0.7706, 0.4308], ["O", 0.6969, 0.5015, 0.0334], ["O", 0.0292, 0.7597, 0.4469], ["O", 0.7113, 0.5292, 0.5238], ["Ta", 0.3945, 0.8991, 0.5431], ["Hf", 0.6292, 0.9663, 0.7174], ["O", 0.7626, 0.3151, 0.4802], ["Ta", 0.631, 0.5933, 0.1743], ["O", 0.4603, 0.2828, 0.418], ["O", 0.2732, 0.7241, 0.2191], ["Ta", 0.6531, 0.2642, 0.784], ["O", 0.2897, 0.8685, 0.9416], ["O", 0.5669, 0.5932, 0.7125], ["O", 0.2513, 0.381, 0.9342], ["O", 0.3391, 0.7557, 0.6561], ["O", 0.2246, 0.9472, 0.511], ["Ta", 0.9602, 0.3453, 0.1828], ["O", 0.8766, 0.6106, 0.662], ["O", 0.4358, 0.9357, 0.7208], ["O", 0.471, 0.4763, 0.0728], ["Ta", 0.1852, 0.8074, 0.0934], ["Hf", 0.7095, 0.6842, 0.618], ["Ta", 0.123, 0.2628, 0.9663], ["O", 0.037, 0.2422, 0.8288], ["O", 0.2314, 0.2633, 0.5174], ["O", 0.4514, 0.9687, 0.1601], ["O", 0.4965, 0.6435, 0.2649], ["Hf", 0.3675, 0.0407, 0.8545], ["Ta", 0.5224, 0.1093, 0.3565], ["O", 0.6859, 0.1923, 0.9713], ["Hf", 0.3628, 0.5587, 0.6557], ["O", 0.7445, 0.1235, 0.7215], ["Hf", 0.0469, 0.9198, 0.5373], ["Hf", 0.2237, 0.745, 0.8058], ["O", 0.4294, 0.0764, 0.528], ["O", 0.541, 0.2053, 0.1892], ["Ta", 0.3213, 0.0816, 0.1343], ["Hf", 0.1022, 0.2385, 0.6543], ["O", 0.2277, 0.5827, 0.5007], ["Hf", 0.7165, 0.9239, 0.4287], ["Hf", 0.5992, 0.4078, 0.4507], ["Hf", 0.8383, 0.1303, 0.5483], ["O", 0.7808, 0.7513, 0.4403], ["O", 0.1822, 0.5877, 0.7406], ["O", 0.7996, 0.2946, 0.1769], ["O", 0.0227, 0.4225, 0.0228], ["Hf", 0.6389, 0.3299, 0.0835], ["O", 0.9436, 0.5244, 0.2058], ["O", 0.4567, 0.5327, 0.4847], ["Ta", 0.3006, 0.451, 0.0792], ["O", 0.2209, 0.1141, 0.9732], ["O", 0.5104, 0.937, 0.3917], ["O", 0.7577, 0.6842, 0.2206], ["O", 0.2969, 0.4662, 0.2682], ["Hf", 0.5471, 0.5619, 0.894], ["O", 0.9534, 0.5354, 0.4489], ["O", 0.7597, 0.9169, 0.0679], ["O", 0.7875, 0.9426, 0.6063], ["O", 0.5696, 0.3793, 0.8887], ["O", 0.024, 0.2062, 0.1014], ["O", 0.0173, 0.0727, 0.6295], ["O", 0.5918, 0.8415, 0.5764], ["O", 0.374, 0.6101, 0.8618], ["O", 0.67, 0.0268, 0.2633], ["O", 0.6333, 0.4378, 0.265], ["O", 0.9593, 0.2714, 0.5386], ["O", 0.6582, 0.1075, 0.4741], ["O", 0.3329, 0.1237, 0.3054]]}, "run_times": ["r²SCAN and HSE06 on the channel's crystal in our DFT code (8 atoms): 49 s on 16 vCPUs (AMD EPYC).", "melt, quench and vibrations of the glass with PET-MAD, 6 runs (96 atoms): 2,324 to 2,488 s each on 4 vCPUs (AMD EPYC).", "r²SCAN relaxation of the glass in our DFT code, 6 runs (96 atoms): 133 to 468 s each on 16 vCPUs (AMD EPYC, Intel Xeon).", "levels of the glass in our DFT code, once with HSE06 and twice with dielectric-dependent PBE0, 6 runs (96 atoms): 323 to 641 s each on 16 vCPUs (AMD EPYC, Intel Xeon).", "melt and quench of the insulator on the channel with PET-MAD, 10 runs (212 atoms): 892 to 2,143 s each on 16 vCPUs (AMD EPYC).", "r²SCAN relaxation of the stack in our DFT code, 10 runs (212 atoms): 195 to 753 s each on 16 vCPUs (AMD EPYC, Intel Xeon)."]}